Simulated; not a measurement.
{"formula": "Na3PS4", "space_group": "P-42_1c", "property": "relaxed structure and ground state", "method": {"name": "LDA", "program": "dft", "in_general": "The crystal is relaxed with density functional theory in a plane-wave PAW code, using LDA, the local density approximation, with spin. DFT starts from a learned potential's guess (PET-MAD or PET-OMat) where that lies near the starting structure, and from the starting structure too where the guess goes far. A few collinear magnetic orders are tried wherever a moment survives, and the relaxation keeps the starting symmetry unless such an order lowers it. All this is at 0 K, for perfectly ordered crystals, without zero-point energy, spin–orbit coupling, a Hubbard U or long-range dispersion forces.", "caveats": ["Its PAW files were made for PBE, and in tests two programs' LDA formation energies typically differed by 0.01 eV per atom, and by 0.02 in oxides."]}, "structure": {"cell": {"a": 6.761, "c": 6.891}, "sites": [["Na", "2a", 0, 0, 0], ["Na", "4d", 0, 0.5, 0.0704], ["P", "2b", 0, 0, 0.5], ["S", "8e", 0.1569, 0.1932, 0.3295]], "relaxed_in": "LDA", "starting_structure": "a measured one from the Crystallography Open Database", "before_relaxation": {"space_group": "P-42_1c", "cell": {"a": 6.959, "c": 7.083}, "sites": [["Na", "2a", 0, 0, 0], ["Na", "4d", 0, 0.5, 0.0719], ["P", "2b", 0, 0, 0.5], ["S", "8e", 0.1545, 0.1859, 0.3339]]}}, "values": {"volume_Å3_per_atom": 19.69, "density_g_per_cm3": 2.41, "formation_energy_eV_per_atom": -0.932, "band_gap_eV": 1.96, "least_direct_gap_eV": 1.96, "magnetic_order": "none"}, "measured": ["Measured at 300 K: a = 6.959 Å and c = 7.083 Å (Nishimura et al., Journal of Materials Chemistry A, 2017; COD 7229732). The relaxed volume is 8.2% smaller. In the measured cell, the relaxed fractional coordinates put every atom within 0.07 Å of its measured place."], "notes_on_the_results": {"notes": ["Relaxed Na₃PS₄: space group P-42_1c, 16 atoms in the primitive cell, 19.69 Å³ per atom, 2.41 g/cm³", "Neighbours: Na1 has 8 S (4 at 2.83 and 4 at 3.33 Å) [NaS₈ triangular dodecahedron]. Na2 has 6 S (2 at 2.75, 2 at 2.86 and 2 at 2.94 Å). P has 4 S at 2.05 Å. S has 1 P at 2.05 Å and 5 Na (4 at 2.75 to 2.94 and 1 at 3.33 Å). The shortest Na–Na distance is 3.42 Å and Na–P 3.42 Å.", "Formation energy: −0.932 eV per atom, from bcc Na (space group Im-3m), black P (space group Cmce; measured enthalpies usually start from red P or else from white P, which lies higher) and orthorhombic S₈ (space group Fddd).", "Magnetism: no moments survive from a start with parallel spins.", "Band gap (LDA): 1.96 eV, direct, at Γ."]}, "run_times": {"this_calculation": ["LDA single point, 2 runs (16 atoms): 8 s (36 k-points, spin-polarised) and 19 s (128 k-points) on 4 vCPUs.", "LDA relaxation (16 atoms, 36 k-points, 6 steps): 8 s on 4 vCPUs (AMD EPYC).", "LDA single point with band energies, 2 runs (16 atoms, 36 k-points): 12 s (bands at 3 k-points) and 22 s (bands at 43 k-points) on 4 vCPUs (Intel Xeon).", "Together these used 4.6 vCPU-minutes."]}}